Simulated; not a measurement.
{"formula": "TiSiO4", "space_group": "F-43m", "property": "phonon spectrum", "method": {"name": "harmonic phonons by finite displacements in r²SCAN", "program": "Our DFT code for the forces and phonopy 4.13 for the interpolation, with our own scripts for the force constants and sums", "known_error": "In our tests of r²SCAN, 11 of 136 crystals with a measured structure had an imaginary mode, and in 7 crystals whose lowest mode was at 20i to 73i cm⁻¹, VASP's lay within 9 cm⁻¹ of it."}, "notes": ["The LO–TO splitting is from Born charges and ε∞ found by perturbation theory in our DFT code with r²SCAN.", "The optical frequencies at Γ are without the shift of the longitudinal modes.", "The zone's boundary is listed only where a wave doubles the cell.", "A negative frequency is an imaginary one.", "The remaining notes are on the crystal's structure and ground state.", "In a wide-gap oxide of Ti, V, Nb, Ta, Mo or W, the gap in r²SCAN is typically 0 to 15% below the measured edge of absorption, by our tests."], "caution": "Some of these results are doubtful; see the notes after them.", "structure": {"cell": {"a": 7.89}, "sites": [["Ti", "4a", 0, 0, 0], ["Si", "4c", 0.25, 0.25, 0.25], ["O", "16e", 0.1316, 0.1316, 0.1316]], "relaxed_in": "r²SCAN", "starting_structure": "a calculated one from the Alexandria database"}, "values": {"has_imaginary_modes": null, "highest_frequency_cm-1": 1161, "optical_frequencies_at_gamma_cm-1": [-14, -14, -14, 330, 330, 374, 374, 374, 628, 628, 628, 932, 932, 932, 1094], "highest_longitudinal_frequency_at_gamma_cm-1": 1138, "frequencies_at_zone_boundary_cm-1": {"L": [-10, -6, -6, 211, 211, 279, 279, 281, 342, 358, 358, 605, 634, 634, 933, 933, 1094, 1149], "X": [6, 6, 205, 218, 218, 274, 291, 292, 292, 298, 426, 552, 645, 645, 934, 934, 1100, 1161]}, "dispersion_cm-1": {"(ζ, 0, 0)": {"ζ = 0": [-14, -14, -14, 0, 0, 0, 330, 330, 374, 374, 423, 628, 628, 628, 932, 932, 1094, 1138], "ζ = 1/4": [-10, -10, 64, 66, 66, 92, 325, 330, 366, 366, 424, 618, 630, 630, 932, 932, 1095, 1142], "ζ = 1/2": [-6, -6, 127, 130, 130, 176, 311, 327, 345, 345, 426, 593, 636, 636, 933, 933, 1097, 1150], "ζ = 3/4*": [-3, -3, 179, 187, 187, 246, 289, 313, 313, 319, 427, 565, 644, 644, 933, 933, 1099, 1158], "ζ = 1": [6, 6, 205, 218, 218, 274, 291, 292, 292, 298, 426, 552, 645, 645, 934, 934, 1100, 1161]}, "(ζ, ζ, 0)": {"ζ = 0": [-14, -14, -14, 0, 0, 0, 330, 330, 374, 374, 423, 628, 628, 628, 932, 932, 1094, 1138], "ζ = 1/4*": [14, 64, 66, 67, 86, 146, 320, 327, 364, 368, 410, 609, 629, 637, 933, 934, 1095, 1141], "ζ = 1/2": [-7, 128, 130, 133, 162, 243, 286, 314, 345, 350, 392, 576, 634, 652, 933, 934, 1097, 1152], "ζ = 2/3": [-4, 165, 168, 169, 174, 229, 300, 305, 325, 339, 396, 555, 639, 657, 933, 934, 1098, 1157], "ζ = 3/4*": [-20, 136, 180, 186, 190, 243, 292, 306, 314, 331, 408, 551, 640, 654, 933, 935, 1098, 1159], "ζ = 1": [6, 6, 205, 218, 218, 274, 291, 292, 292, 298, 426, 552, 645, 645, 934, 934, 1100, 1161]}, "(ζ, ζ, ζ)": {"ζ = 0": [-14, -14, -14, 0, 0, 0, 330, 330, 374, 374, 423, 628, 628, 628, 932, 932, 1094, 1138], "ζ = 1/8*": [-14, 8, 8, 65, 65, 86, 328, 328, 371, 371, 416, 625, 628, 628, 932, 932, 1095, 1139], "ζ = 1/4": [-13, -7, -7, 129, 129, 168, 318, 318, 364, 364, 401, 614, 631, 631, 933, 933, 1095, 1143], "ζ = 3/8*": [-13, -13, -11, 183, 183, 239, 296, 296, 359, 359, 372, 605, 634, 634, 933, 933, 1095, 1147], "ζ = 1/2": [-10, -6, -6, 211, 211, 279, 279, 281, 342, 358, 358, 605, 634, 634, 933, 933, 1094, 1149]}}, "density_of_states": {"bin_width_cm-1": 100, "percent_of_modes": [12, 14, 13, 18, 3, 5, 12, 0, 0, 11, 6, 6], "percent_imaginary": 0.7}, "mean_frequency_cm-1": null, "zero_point_energy_meV_per_atom": null, "vibrational_entropy_J_per_K_mol_atoms": null, "isochoric_heat_capacity_J_per_K_mol_atoms": null}, "ground_state": {"method": "r²SCAN", "program": "our DFT code", "energy_above_hull_meV_per_atom": 85, "magnetic_order": "none"}, "notes_on_the_results": {"notes": ["The force constants are from frozen waves at 8 distinct wavevectors, on a superlattice that is at least 22 Å across. One more wave was calculated, where the interpolation was imaginary. 8 further waves were calculated apart, and the interpolation doesn't use them.", "It isn't settled whether any mode is imaginary. The lowest calculated mode is 14i cm⁻¹ at Γ. That mode's stiffness is within the calculation's noise of zero. It has 100% of its kinetic energy on O. O moves furthest.", "The sums over the modes don't count as values, since they need every mode to be real, which is in doubt. With every imaginary mode, which is 0.7% of all, taken as a real one of the same size, the sums over the zone give a mean frequency of 470 cm⁻¹, a zero-point energy of 87.4 meV per atom, and at 298 K an entropy of 19.9 and a heat capacity of 16.6 J/(K·mol of atoms). The lowest gap in the spectrum runs from 427 to 542 cm⁻¹.", "The dispersion's lines are in the reciprocal axes of the conventional cell, and run from Γ up to the wave that doubles the primitive cell. A point with * is interpolated, which is least sure for the lowest branches, and can make a real mode imaginary. At ζ = 0 the longitudinal modes have their shift for that direction. A mode with * that lies below the lowest calculated one may be the interpolation's own error. Here the interpolation may well make the lowest modes too soft."]}, "run_times": {"this_property": ["Our DFT code, r²SCAN single point, 83 runs: from 7 s (6 atoms, 72 k-points) to 38 s (30 atoms, 15 k-points) on 4 vCPUs (AMD EPYC), summing to 28 min.", "Our DFT code, r²SCAN single point, 41 runs: from 11 s (30 atoms, 16 k-points) to 28 s (48 atoms, 15 k-points) on 16 vCPUs (AMD EPYC), summing to 13 min.", "Our DFT code, r²SCAN DFPT permittivity and Born charges with their ground state (6 atoms, 4×4×4 k-mesh, further k-points of its own for the field's response): 7 s on 4 vCPUs (Intel Xeon Platinum 8488C).", "phonopy, phonon spectrum and thermal properties from given force constants (6 atoms): 3 s on 4 vCPUs (AMD EPYC).", "phonopy, phonon density of states from given force constants (6 atoms): 3 s on 4 vCPUs (AMD EPYC).", "phonopy, phonon dispersion from given force constants (6 atoms): 3 s on 4 vCPUs (AMD EPYC).", "Together these used 5.3 vCPU-hours."]}}